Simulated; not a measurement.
{"formula": "Y2IrZn", "space_group": "P2_1/m", "property": "plasma frequency and Fermi velocity", "method": {"name": "r²SCAN", "program": "The DFT code and BoltzTraP2 26.3.1", "known_error": "In our tests on 28 metals, its plasma frequencies missed the measured ones by 13% in the median and were mostly too high, most of all in the magnets Fe and FeSn, at 1.7 and 2.6 times the measured."}, "notes": ["BoltzTraP2 interpolated the bands from 2414 irreducible k-points. The sums over the Fermi surface are at 300 K, without spin–orbit coupling. The plasma frequency is Drude's, unscreened. All electrons are taken to have one mean free path λ, which isn't calculated. Correlations that make electrons heavier are left out."], "caution": "The crystal's structure or ground state is in some doubt; see the notes after the results.", "structure": {"cell": {"a": 5.668, "b": 4.338, "c": 7.774, "beta": 111.33}, "sites": [["Y", "2e", 0.2112, 0.25, 0.4387], ["Y", "2e", 0.23, 0.25, 0.9202], ["Ir", "2e", 0.6401, 0.25, 0.2828], ["Zn", "2e", 0.6538, 0.25, 0.7858]], "relaxed_in": "r²SCAN", "starting_structure": "a calculated one from the Alexandria database"}, "values": {"plasma_frequency_eV": 3.45, "rms_fermi_velocity_1e5_m_per_s": 3.71, "resistivity_times_mean_free_path_1e-16_ohm_m2": 16.4, "lowest_plasma_frequency_eV": 2.59, "highest_plasma_frequency_eV": 4.1, "resistivity_times_mean_free_path_along_best_axis_1e-16_ohm_m2": 12.4, "resistivity_times_mean_free_path_along_worst_axis_1e-16_ohm_m2": 28.5}, "ground_state": {"method": "r²SCAN", "program": "dft", "energy_above_hull_meV_per_atom": 9, "magnetic_order": "none"}, "notes_on_the_results": {"notes": ["The plasma frequency is 4.10 eV along b, 3.49 at 6° from c and 2.59 at 6° from the normal to the bc plane, with a root mean square of 3.45. On their own k-mesh, these sums have 0.74 states per eV and atom at the Fermi level.", "The resistivity times λ is 12.4 × 10⁻¹⁶ Ω m² along b, 14.9 at 7° from c and 28.5 at 7° from the normal to the bc plane, with a harmonic mean of 16.4.", "The remaining notes are on the crystal's structure and ground state.", "Learned potentials relaxed some other structures of this formula and put them higher, and DFT didn't calculate them, so one may still be lower."]}, "run_times": {"this_property": ["r²SCAN single point with band energies, 8 runs (8 atoms, 270 k-points): from 11 s (bands at 126 k-points) to 25 s (bands at 1,207 k-points) on 16 vCPUs (AMD EPYC), summing to 2.4 min.", "BoltzTraP2, band interpolation and Boltzmann transport, 4 runs (8 atoms, 6 bands): from 3 s (126 irreducible k-points) to 24 s (2,414 irreducible k-points) on 4 vCPUs (Intel Xeon), summing to 39 s.", "Together these used 42 vCPU-minutes."]}}